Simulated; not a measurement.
{"formula": "EuIrP", "space_group": "P2_13", "property": "phonon spectrum", "method": {"name": "harmonic phonons by finite displacements in r²SCAN", "program": "The DFT code for the forces and phonopy 4.13 for the interpolation, with our own scripts for the force constants and sums", "known_error": "In our tests on crystals that r²SCAN makes magnetic metals, the highest optical frequency at Γ, without any longitudinal shift, was typically 4% from the measured one and at worst 19% (12 crystals), but it gave a stable ferromagnet (hcp Co) a large imaginary mode in two programs."}, "notes": ["The force constants are from frozen waves at 4 distinct wavevectors, on a superlattice that is at least 12 Å across.", "The electrons are smeared by 0.15 eV, which weakens any anomaly that comes from the Fermi surface.", "The sums over the modes are given whether or not the crystal survives to each temperature, and leave out anharmonicity, thermal expansion, the electrons' part and the spins' part.", "The k-points can move a metal's low modes far: in our tests a denser mesh raised one by half in one metal, and made a large imaginary one real in another.", "An instability that the Fermi surface causes between the calculated wavevectors could be missed, as could a weak one to a uniform strain.", "The Debye temperature is that of a Debye spectrum with the same mean frequency, and can lie far from the usual one, which rests on the sound waves.", "The dispersion's lines are in the reciprocal axes of the conventional cell, and run from Γ up to the wave that doubles the primitive cell. A point with * is interpolated, which is least sure for the lowest branches, and can make a real mode imaginary.", "The values leave out spin–orbit coupling.", "The remaining notes are on the crystal's structure and ground state.", "r²SCAN puts Eu's filled 4f levels too high, which narrows the gap of a compound of divalent Eu or closes it, and its volume can be 5% too small. It also binds trivalent Eu too weakly, by about 0.6 eV for each Eu atom beyond its usual error, in our test against measurement.", "r²SCAN can choose the wrong magnetic order in a metal."], "caution": "The crystal's structure or ground state is in some doubt; see the notes after the results.", "values": {"has_imaginary_modes": false, "highest_frequency_cm-1": 430, "optical_frequencies_at_gamma_cm-1": [68, 69, 69, 93, 93, 93, 96, 98, 98, 98, 100, 100, 102, 102, 102, 114, 114, 114, 147, 147, 147, 221, 244, 244, 244, 398, 398, 403, 403, 403, 424, 424, 424], "frequencies_at_zone_boundary_cm-1": {"X": [49, 49, 52, 52, 82, 82, 84, 84, 88, 88, 92, 92, 96, 96, 99, 99, 111, 111, 115, 115, 128, 128, 152, 152, 233, 233, 251, 251, 399, 399, 404, 404, 413, 413, 428, 428], "M": [58, 58, 58, 58, 67, 67, 77, 77, 89, 89, 94, 94, 98, 98, 100, 100, 117, 117, 117, 117, 130, 130, 148, 148, 234, 234, 257, 257, 398, 398, 403, 403, 413, 413, 430, 430], "R": [67, 67, 67, 67, 72, 72, 72, 72, 90, 90, 90, 90, 91, 91, 91, 91, 115, 115, 115, 115, 145, 145, 145, 145, 247, 247, 247, 247, 399, 399, 399, 399, 423, 423, 423, 423]}, "dispersion_cm-1": {"(ζ, 0, 0)": {"ζ = 0": [0, 0, 0, 68, 69, 69, 93, 93, 93, 96, 98, 98, 98, 100, 100, 102, 102, 102, 114, 114, 114, 147, 147, 147, 221, 244, 244, 244, 398, 398, 403, 403, 403, 424, 424, 424], "ζ = 1/4*": [26, 28, 47, 65, 67, 75, 86, 88, 90, 93, 94, 95, 97, 98, 99, 104, 105, 110, 111, 120, 121, 136, 149, 152, 225, 239, 247, 249, 398, 400, 401, 404, 406, 420, 426, 427], "ζ = 1/2": [49, 49, 52, 52, 82, 82, 84, 84, 88, 88, 92, 92, 96, 96, 99, 99, 111, 111, 115, 115, 128, 128, 152, 152, 233, 233, 251, 251, 399, 399, 404, 404, 413, 413, 428, 428]}, "(ζ, ζ, 0)": {"ζ = 0": [0, 0, 0, 68, 69, 69, 93, 93, 93, 96, 98, 98, 98, 100, 100, 102, 102, 102, 114, 114, 114, 147, 147, 147, 221, 244, 244, 244, 398, 398, 403, 403, 403, 424, 424, 424], "ζ = 1/4*": [29, 38, 64, 64, 70, 75, 81, 83, 88, 88, 92, 93, 96, 100, 100, 102, 108, 112, 115, 120, 123, 134, 148, 152, 228, 237, 250, 252, 398, 400, 401, 404, 408, 418, 427, 428], "ζ = 1/2": [58, 58, 58, 58, 67, 67, 77, 77, 89, 89, 94, 94, 98, 98, 100, 100, 117, 117, 117, 117, 130, 130, 148, 148, 234, 234, 257, 257, 398, 398, 403, 403, 413, 413, 430, 430]}, "(ζ, ζ, ζ)": {"ζ = 0": [0, 0, 0, 68, 69, 69, 93, 93, 93, 96, 98, 98, 98, 100, 100, 102, 102, 102, 114, 114, 114, 147, 147, 147, 221, 244, 244, 244, 398, 398, 403, 403, 403, 424, 424, 424], "ζ = 1/4*": [38, 40, 64, 69, 70, 79, 80, 80, 86, 90, 91, 92, 94, 98, 98, 103, 105, 115, 117, 122, 122, 136, 148, 152, 231, 237, 252, 253, 399, 400, 400, 403, 411, 418, 428, 428], "ζ = 1/2": [67, 67, 67, 67, 72, 72, 72, 72, 90, 90, 90, 90, 91, 91, 91, 91, 115, 115, 115, 115, 145, 145, 145, 145, 247, 247, 247, 247, 399, 399, 399, 399, 423, 423, 423, 423]}}, "density_of_states": {"bin_width_cm-1": 25, "percent_of_modes": [0, 3, 11, 26, 16, 8, 2, 0, 0, 6, 5, 0, 0, 0, 0, 5, 11, 6]}, "mean_frequency_cm-1": 182, "mean_frequency_by_element_cm-1": {"Eu": 91, "Ir": 120, "P": 335}, "debye_temperature_of_the_mean_frequency_K": 349, "widest_gap_cm-1": 141, "branch_groups": [{"branches": 24, "range_cm-1": [0, 153], "kinetic_energy_percent": {"Eu": 50, "Ir": 47}}, {"branches": 4, "range_cm-1": [221, 257], "kinetic_energy_percent": {"P": 93}}, {"branches": 8, "range_cm-1": [398, 430], "kinetic_energy_percent": {"P": 92}}], "zero_point_energy_meV_per_atom": 33.8, "vibrational_free_energy_meV_per_atom": {"50 K": 33, "100 K": 28, "200 K": 6, "298 K": -26, "600 K": -166, "1000 K": -411}, "vibrational_entropy_J_per_K_mol_atoms": {"50 K": 5.3, "100 K": 14.1, "200 K": 26.9, "298 K": 35.6, "600 K": 52.2, "1000 K": 64.8}, "isochoric_heat_capacity_J_per_K_mol_atoms": {"50 K": 9.4, "100 K": 15.7, "200 K": 20.9, "298 K": 22.8, "600 K": 24.4, "1000 K": 24.7}, "isochoric_specific_heat_at_298_K_J_per_g_K": 0.183, "mean_on_site_force_constant_N_per_m": {"Eu": 80, "Ir": 227, "P": 225}, "rms_displacement_along_one_axis_at_298_K_Å": {"Eu": 0.091, "Ir": 0.079, "P": 0.086}, "rms_displacement_along_one_axis_at_0_K_Å": {"Eu": 0.037, "Ir": 0.031, "P": 0.046}}, "structure": {"cell": {"a": 6.252}, "sites": [["Eu", "4a", 0.1114, 0.1114, 0.1114], ["Ir", "4a", 0.4147, 0.4147, 0.4147], ["P", "4a", 0.8323, 0.8323, 0.8323]], "relaxed_in": "r²SCAN", "starting_structure": "a calculated one from the Materials Project"}, "ground_state": {"method": "r²SCAN", "program": "dft", "energy_above_hull_meV_per_atom": 0, "magnetic_order": "ferromagnetic", "kind_of_order_is_decided_in_this_method": false}, "notes_on_the_results": {"notes": ["The zone's boundary is listed only where a wave doubles the cell. The softest mode there has 53% of its kinetic energy on Ir and 39% on Eu, and moves the atoms mostly across the wavevector.", "The forces are those of its calculated ferromagnetic order at 0 K.", "The remaining notes are on the crystal's structure and ground state.", "The magnetic order is undecided, since the lowest states are too close to rank with confidence.", "Spin–orbit coupling takes the ground state's density of states at the Fermi level from 0.80 to 1.07 per eV per atom. So large a change may come from a sharp peak, and is then unreliable."]}, "run_times": {"this_property": ["r²SCAN single point, 28 runs (spin-polarised): from 12 s (12 atoms, 432 k-points) to 7.5 min (24 atoms, 216 k-points) on 16 vCPUs, summing to 1.7 h.", "phonopy, phonon spectrum and thermal properties from given force constants (12 atoms): 2 s on 4 vCPUs (AMD EPYC).", "phonopy, phonon density of states from given force constants (12 atoms): 3 s on 4 vCPUs (AMD EPYC).", "phonopy, phonon dispersion from given force constants (12 atoms): 3 s on 4 vCPUs (AMD EPYC).", "Together these used 27 vCPU-hours."]}}